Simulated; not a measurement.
{"formula": "AcPdIrO6", "space_group": "P-31c", "property": "refractive index and optical absorption", "method": {"name": "r²SCAN by independent particles, moved to HSE06's gap, without excitons, local fields, phonons or spin–orbit coupling", "program": "dft", "known_error": "In our test on PbTe, whose gap spin–orbit coupling nearly closes, this method falsely made it a solar cell of 28% efficiency."}, "notes": ["Spin–orbit coupling, which is left out, may change the gap and this spectrum.", "The onsets share the error of HSE06's gap. In our one test on a magnet of a 4d or 5d metal HSE06's gap was about 2 eV wider than the measured one, and in 44 magnetic insulators of 3d metals it missed by 0.7 eV on average.", "The remaining notes are on the crystal's structure and ground state.", "The ground state's two gaps alone don't show whether spin–orbit coupling has inverted the bands.", "With spin–orbit coupling a gap in r²SCAN is usually too narrow, unless the bands are inverted, so it needn't be nearer the real one than the gap without.", "The magnetic orders were compared without spin–orbit coupling, which is strong on Ir, and can change which is lowest.", "r²SCAN can choose the wrong magnetic order, or give one to a crystal that really has none."], "caution": "Some of these results are doubtful; see the notes after them.", "structure": {"cell": {"a": 5.253, "c": 10.66}, "sites": [["Pd", "2c", "1/3", "2/3", 0.25], ["Ac", "2b", 0, 0, 0], ["Ir", "2d", "2/3", "1/3", 0.25], ["O", "12i", 0.0059, 0.3761, 0.6479]], "relaxed_in": "r²SCAN", "starting_structure": "a calculated one from the Alexandria database"}, "values": {"refractive_index_at_long_wavelengths": 2.66, "electronic_permittivity": 7.07, "refractive_index_at_589_nm": 3.88, "refractive_index_at_589_nm_by_polarisation": {"across c": 3.63, "along c": 4.33}, "birefringence_at_long_wavelengths": 0.267, "birefringence_at_589_nm": 0.704, "abbe_number": null, "onset_of_direct_absorption_at_1_per_μm_eV": 1.68, "onset_above_band_gap_eV": 0.1, "onset_of_direct_absorption_at_10_per_μm_eV": 1.72, "direct_absorption_at_589_nm_per_μm": 3.1, "efficiency_of_an_ideal_solar_cell_0.5_μm_thick_by_direct_absorption_percent": 19.7}, "ground_state": {"method": "r²SCAN", "program": "dft", "energy_above_hull_meV_per_atom": 28, "magnetic_order": "antiferromagnetic"}, "notes_on_the_results": {"notes": ["Spin–orbit coupling takes much of r²SCAN's gap, so this spectrum, which lacks it, may be far from the real one.", "Every transition is moved up by 1.12 eV, which makes the least direct gap 1.68 eV, as in HSE06. The band gap in HSE06 is 1.58 eV, and without phonons nothing is absorbed between the two.", "The transition across r²SCAN's least direct gap, at L, is weak: its Kane energy 2|p|²/m is 0.03 eV, as a mean over polarisations (0.04 across c and 0.00 along c). That is summed over the 2 transitions within about 0.03 eV of the lowest. No transition at that point up to 3.0 eV higher has a mean Kane energy of 1 eV. But absorption is strong just above that gap, so the transition across the least direct gap doesn't describe the edge.", "The polarisations' onsets lie close together: their spread, from where one reaches 1 per μm to where all do, is 0.02 eV.", "Up to 9 eV, the mean ε₂, smoothed by 0.1 eV, has peaks of 6.0 at 2.3 eV, 11 at 3.0 eV, 6.7 at 5.4 eV and 7.8 at 7.9 eV.", "Light of 589 nm lies above the direct gap, so the index there is the real part of a complex one, which we haven't tested and which can change fast with the wavelength. The mean index rises by 0.0148 from 656 to 486 nm, for an Abbe number of 199.0, which doesn't count, since the crystal absorbs at or near those wavelengths.", "Sunlight (AM1.5G) offers 26.0 mA/cm² above the band gap of 1.58 eV, of which a film 500 nm thick on a mirror, with no reflection at its front, absorbs 16.8 by direct transitions. With only the radiative loss of a perfect absorber with that gap, a film's efficiency would be 19.7%. That is as uncertain as the absorption near the edge.", "The shift exceeds the gap that it corrects, so the strength of the absorption near the edge is uncertain. Where that absorption is strong, the index is uncertain too, even at long wavelengths. In a magnet one shift for all transitions is crude, and those within an ion's own shell, which colour many such crystals, are missing. If p, d or f levels of Ir form a band edge, spin–orbit coupling mixes them, which can brighten a weak or forbidden transition, though not one that parity forbids.", "HSE06 can hold up moments and open a false gap in a compound of a 4d or 5d metal that is really a metal, as many ruthenates and molybdates are.", "The remaining notes are on the crystal's structure and ground state.", "Without a U, the gap in r²SCAN of a compound with moments on an open d shell can be several times too narrow."]}, "run_times": {"this_property": ["HSE06 single point with band energies (18 atoms, 32 k-points, bands at 1 k-point, spin-polarised): 65 s on 32 vCPUs (Intel Xeon).", "r²SCAN single point with independent-particle optics, 2 runs (18 atoms, 196 k-points, spin-polarised): 80 s (1 k-point for the optics, 68 empty bands) and 17 min (99 empty bands, k·p interpolation between the k-points) on 16 vCPUs (Intel Xeon).", "Together these used 5.4 vCPU-hours."]}}